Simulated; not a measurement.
{"material": "amorphous Y₅₆Si₄₄ oxynitride with 5% N", "family": "amorphous high-κ oxides", "design": {"base": "Y", "second": "Si", "second_percent": 44, "third": null, "third_percent": 0, "fourth": null, "fourth_percent": 0, "nitrogen": 5}, "nominal_atomic_percent": {"N": 3.13, "O": 59.53, "Si": 16.43, "Y": 20.91}, "method": "One cell of this glass, which learned potentials quenched from the melt and DFT then relaxed. One cell's values scatter about the glass's. Springs kept the hot anions from pairing. So fast a quench leaves more disorder than a real glass has, and the composition may really crystallise or unmix. VASP then calculated the cells in r²SCAN+rVV10 at one k-point, without spin. A cell counts as relaxed if no force is over 0.15 eV/Å. A learned potential proposes how the ions follow a strain or a field, and directions in which it slides are pinned. That can leave one cell's modulus a fifth too high. The moduli are Voigt's averages, an upper bound. Neighbours are counted within 1.32 times the cation's usual distance to its three nearest anions, and their means are over the cations. The mean bond length averages each kind of bond's median. The formation energy is from the elements' crystals and molecules, whose runs had their own cutoff and k-meshes, with no correction. The electrons' responses are plain r²SCAN's. The spectrum is of independent electrons on a finer mesh, with the empty bands raised by HSE06's shift. Tauc's line is fitted where α is 30,000 to 200,000 per cm, and no gap is given where it ends well below the cells' lowest transitions. The index is at 633 nm, from ε∞ in a finite field, with that spectrum's dispersion.", "check_against_measurements": {"summary": "Against measurements on dense films and bulk glasses of oxides and oxynitrides, this method's mean error, and its root-mean-square error in a change, were: density 1% low and 5% (45 cases); Young's modulus 18% low and 21% (29 cases); index 1% high and 3% (34 cases); dielectric constant κ 3% low and 37% (76 cases); Tauc gap 13% low and 23% (31 cases, and 1 with no value). Over amorphous materials of all sorts, they were 1% high and 2% for 50 bond lengths, and 1% high and 13% for 53 coordination numbers. No formation energy or thermal conductivity was compared.", "properties": {"density": {"bar": "met", "least_change_taken_as_resolved": "12%"}, "Young's modulus": {"bar": "missed, with an error in a change of 21% (23% among films), against a bar of 11% and 64% for predicting no change", "least_change_taken_as_resolved": "26%"}, "refractive index": {"bar": "missed, with an error in a change of 4.1% among films, against a bar of 3.5% and 19% for predicting no change", "least_change_taken_as_resolved": "7%"}, "dielectric constant κ": {"bar": "missed, with an error in a change of 37% (45% among films), against a bar of 15% and 90% for predicting no change", "least_change_taken_as_resolved": "57%"}, "Tauc gap": {"bar": "missed, with an error in a change of 23%, against a bar of 9% and 39% for predicting no change", "least_change_taken_as_resolved": "26%"}, "mean bond length": {"bar": "missed, with an error in a change of 2.7% among films, against a bar of 2% and 22% for predicting no change", "least_change_taken_as_resolved": "4%"}, "mean coordination number": {"bar": "missed, with an error in a change of 13% (15% among films), against a bar of 10% and 69% for predicting no change", "least_change_taken_as_resolved": "17%"}}}, "atoms_in_the_cell": {"N": 3, "O": 61, "Si": 17, "Y": 21}, "density_g_per_cm3": 4.146, "youngs_modulus_gpa": 107.327, "mean_coordination": 5.421, "mean_bond_length_angstrom": 2.1, "formation_energy_ev_per_atom": -3.401, "static_dielectric_constant": 11.877, "refractive_index": 1.818, "tauc_gap_ev": 5.392, "bulk_modulus_gpa": 94.175, "shear_modulus_gpa": 40.963, "electronic_dielectric_constant": 3.234, "hse06_gap_between_levels_at_gamma_ev": 5.256, "failures": [], "structure_from_the_learned_potential": {"cubic_cell_side_angstrom": 11.072, "positions_angstrom": {"N": [[6.758, 0.446, 2.696], [10.149, 6.365, 2.423], [7.43, 10.282, 0.248]], "O": [[9.86, 10.788, 9.943], [2.733, 0.972, 2.77], [0.532, 6.749, 4.89], [1.788, 4.941, 1.576], [10.911, 10.514, 6.366], [10.134, 3.575, 2.295], [7.144, 3.345, 6.179], [1.639, 1.546, 9.219], [2.302, 8.098, 0.416], [6.428, 1.106, 7.082], [8.003, 4.818, 1.653], [3.559, 5.368, 10.591], [9.758, 1.895, 6.384], [5.625, 6.018, 1.519], [4.996, 0.74, 0.888], [10.425, 7.292, 7.112], [7.614, 7.746, 6.432], [8.18, 1.733, 10.545], [3.169, 6.219, 3.997], [1.171, 9.103, 9.192], [6.33, 7.926, 10.515], [0.37, 1.39, 4.475], [8.267, 10.716, 7.796], [7.34, 5.534, 4.548], [3.439, 10.7, 10.324], [5.723, 5.345, 8.024], [7.827, 2.977, 3.833], [5.083, 9.359, 1.54], [3.213, 2.938, 0.699], [3.052, 10.098, 6.156], [8.445, 8.321, 9.341], [2.479, 8.806, 3.136], [7.783, 8.335, 3.948], [8.46, 8.045, 1.019], [0.445, 1.883, 0.422], [3.383, 3.395, 8.471], [9.053, 0.169, 4.539], [10.467, 2.9, 9.029], [1.355, 3.975, 10.179], [10.839, 7.775, 0.032], [3.698, 4.671, 6.071], [9.947, 5.043, 0.029], [8.288, 4.437, 8.523], [0.809, 5.11, 7.107], [9.463, 4.615, 5.359], [5.354, 7.925, 4.984], [1.897, 3.776, 4.204], [9.397, 0.575, 1.421], [5.706, 9.666, 8.059], [1.855, 2.195, 6.594], [2.196, 7.304, 6.852], [10.566, 8.881, 2.426], [4.143, 7.604, 8.937], [6.154, 2.928, 8.966], [4.693, 1.723, 4.866], [4.526, 4.181, 3.622], [6.674, 10.102, 5.686], [6.665, 5.178, 10.418], [3.813, 1.036, 7.934], [6.081, 3.316, 1.201], [1.263, 6.511, 9.451]], "Si": [[6.843, 8.535, 5.254], [6.088, 10.673, 1.356], [0.739, 6.668, 6.527], [7.951, 4.097, 5.002], [7.722, 8.673, 10.751], [8.816, 0.296, 10.977], [0.588, 2.496, 10.049], [9.679, 4.977, 1.591], [10.004, 7.74, 1.43], [6.748, 10.617, 7.3], [1.177, 7.899, 10.274], [6.726, 4.459, 8.963], [2.517, 4.372, 0.245], [3.234, 4.644, 4.522], [6.549, 4.831, 0.907], [10.31, 0.624, 5.475], [2.559, 2.067, 8.008]], "Y": [[1.063, 2.563, 2.324], [3.107, 5.686, 8.299], [8.182, 2.398, 1.748], [4.418, 7.348, 0.091], [3.161, 8.29, 5.095], [3.308, 9.736, 8.417], [10.446, 5.192, 9.108], [9.294, 6.82, 4.879], [2.638, 0.777, 5.044], [3.011, 10.221, 1.384], [5.533, 6.154, 3.632], [10.123, 9.484, 8.213], [1.38, 6.909, 2.715], [0.217, 3.422, 5.726], [4.36, 1.682, 10.155], [6.392, 7.542, 8.342], [8.719, 10.076, 2.761], [4.665, 2.193, 2.581], [8.43, 2.076, 8.284], [5.075, 2.983, 6.86], [6.975, 1.171, 4.832]]}}, "structure_relaxed_by_dft": {"cubic_cell_side_angstrom": 11.043, "positions_angstrom": {"N": [[6.737, 0.435, 2.698], [10.108, 6.339, 2.43], [7.412, 10.263, 0.238]], "O": [[9.868, 10.703, 9.952], [2.728, 0.983, 2.755], [0.542, 6.748, 4.882], [1.768, 4.956, 1.561], [10.904, 10.473, 6.34], [10.085, 3.551, 2.298], [7.143, 3.318, 6.182], [1.601, 1.517, 9.17], [2.276, 8.076, 0.437], [6.402, 1.105, 7.079], [7.962, 4.805, 1.642], [3.557, 5.349, 10.557], [9.738, 1.887, 6.356], [5.59, 6.003, 1.507], [4.98, 0.739, 0.894], [10.4, 7.263, 7.115], [7.622, 7.741, 6.442], [8.184, 1.722, 10.493], [3.163, 6.219, 3.969], [1.174, 9.079, 9.17], [6.302, 7.912, 10.494], [0.367, 1.379, 4.448], [8.264, 10.703, 7.789], [7.314, 5.52, 4.555], [3.44, 10.679, 10.296], [5.685, 5.322, 7.973], [7.774, 2.968, 3.812], [5.069, 9.324, 1.533], [3.188, 2.93, 0.699], [3.074, 10.078, 6.15], [8.431, 8.275, 9.324], [2.486, 8.829, 3.142], [7.751, 8.303, 3.938], [8.429, 8.037, 1.037], [0.415, 1.879, 0.408], [3.375, 3.372, 8.463], [9.023, 0.148, 4.531], [10.427, 2.903, 8.975], [1.348, 3.957, 10.141], [10.79, 7.753, 0.029], [3.672, 4.664, 6.056], [9.917, 5.021, 0.027], [8.263, 4.468, 8.481], [0.827, 5.096, 7.089], [9.45, 4.589, 5.33], [5.34, 7.894, 5.019], [1.897, 3.765, 4.175], [9.376, 0.576, 1.429], [5.71, 9.631, 8.06], [1.883, 2.173, 6.561], [2.197, 7.301, 6.853], [10.557, 8.85, 2.429], [4.132, 7.581, 8.915], [6.146, 2.926, 8.945], [4.676, 1.725, 4.856], [4.536, 4.185, 3.615], [6.666, 10.077, 5.682], [6.636, 5.197, 10.366], [3.824, 1.023, 7.941], [6.049, 3.297, 1.138], [1.263, 6.486, 9.436]], "Si": [[6.832, 8.511, 5.261], [6.072, 10.639, 1.356], [0.748, 6.656, 6.518], [7.93, 4.078, 4.992], [7.7, 8.651, 10.727], [8.814, 0.287, 10.946], [0.57, 2.485, 10.003], [9.642, 4.955, 1.59], [9.971, 7.71, 1.435], [6.741, 10.592, 7.297], [1.164, 7.875, 10.253], [6.702, 4.461, 8.919], [2.502, 4.365, 0.241], [3.229, 4.643, 4.502], [6.515, 4.825, 0.881], [10.285, 0.614, 5.451], [2.557, 2.04, 7.993]], "Y": [[1.04, 2.543, 2.315], [3.103, 5.658, 8.273], [8.145, 2.384, 1.736], [4.391, 7.339, 0.091], [3.145, 8.277, 5.094], [3.31, 9.712, 8.392], [10.411, 5.199, 9.071], [9.275, 6.794, 4.875], [2.621, 0.75, 5.002], [2.994, 10.218, 1.373], [5.531, 6.166, 3.619], [10.104, 9.44, 8.191], [1.383, 6.929, 2.691], [0.237, 3.411, 5.72], [4.384, 1.707, 10.134], [6.374, 7.502, 8.333], [8.695, 10.038, 2.752], [4.65, 2.2, 2.579], [8.398, 2.088, 8.232], [5.046, 2.973, 6.828], [6.951, 1.165, 4.83]]}}, "run_times": ["melt and quench on the learned potential PET-MAD-S 1.6 (with VASP's single points, to correct its pressure), 6 runs (99 to 102 atoms): 3,904 to 12,488 s each on 4 vCPUs (AMD EPYC, Intel Xeon).", "r²SCAN+rVV10 relaxation in VASP, 6 runs (99 to 102 atoms): 410 to 747 s each on 16 vCPUs (AMD EPYC).", "r²SCAN response to a field in VASP, 4 runs (99 to 102 atoms): 1,742 to 2,207 s each on 16 vCPUs (AMD EPYC).", "r²SCAN+rVV10 force constants in VASP, 4 runs (99 to 102 atoms): 668 to 1,056 s each on 16 vCPUs (AMD EPYC).", "r²SCAN+rVV10 elastic constants in VASP, 6 runs (99 to 102 atoms): 824 to 1,158 s each on 16 vCPUs (AMD EPYC, Intel Xeon).", "HSE06 levels in VASP, 4 runs (99 to 102 atoms): 247 to 306 s each on 16 vCPUs (AMD EPYC).", "r²SCAN optical spectrum in VASP, 4 runs (99 to 102 atoms): 865 to 1,136 s each on 16 vCPUs (AMD EPYC)."]}